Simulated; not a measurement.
{"formula": "CsLa3F10", "space_group": "Fm-3m", "property": "relaxed structure and formation energy", "method": {"name": "r²SCAN", "program": "dft", "known_error": "On oxides and halides in our tests, it missed measured formation enthalpies by 0.07 eV per atom and volumes by 1% on average. Its competing phases and elements may have used any of our builds. Put on one zero, their energies agreed within 0.13 meV per atom in nine of ten, but about one magnetic run in fifty ended in another state."}, "notes": ["A learned potential took the relaxation's first steps, and DFT finished it. No distortion of lower symmetry was looked for, except any that an order of spins or orbitals brings, so the crystal may be unstable against one.", "The hull is built from a list of measured and predicted phases of these elements, in the same method. Most of those were relaxed by a learned potential and then loosely by DFT, which in a few left the potential's cell as it was.", "A label such as F1 counts that element's sites, in the structure's order.", "The formation energy is relative to bcc Cs, double hcp La and F₂ molecules.", "Our list of phases has no other structure of this formula, so none was compared.", "The gap of a halide in r²SCAN is typically 25 to 35% too narrow, by our tests."], "structure": {"cell": {"a": 12.403}, "sites": [["Cs", "8c", 0.25, 0.25, 0.25], ["La", "24e", 0.2602, 0, 0], ["F", "32f", 0.3903, 0.3903, 0.3903], ["F", "48h", 0, 0.1652, 0.1652]], "relaxed_in": "r²SCAN", "before_relaxation": {"source": "a calculated one from the Alexandria database", "space_group": "Fm-3m", "cell": {"a": 12.484}, "sites": [["Cs", "8c", 0.25, 0.25, 0.25], ["La", "24e", 0.2598, 0, 0], ["F", "32f", 0.3902, 0.3902, 0.3902], ["F", "48h", 0, 0.1638, 0.1638]]}}, "values": {"formation_energy_eV_per_atom": -4.273, "energy_above_hull_meV_per_atom": 12, "cohesive_energy_eV_per_atom": 5.79, "band_gap_eV": 7.13, "gap_is_direct": false, "least_direct_gap_eV": 7.15, "density_g_per_cm3": 5.15, "volume_Å3_per_atom": 17.04, "magnetic_order": "none", "dimensions_of_bonding": 3, "is_polar": false, "nearest_neighbours_Å": {"La–F": 2.36, "Cs–F": 3.01}, "neighbours": {"Cs": "16 F (4 at 3.01 and 12 at 3.44 Å)", "La": "8 F (4 at 2.36 and 4 at 2.51 Å) [LaF₈ square antiprism]", "F1": "3 La at 2.51 Å and 1 Cs at 3.01 Å", "F2": "2 La at 2.36 Å (150° apart) and 2 Cs at 3.44 Å"}, "lowest_mixture_of_other_formulas": [{"formula": "LaF3", "space_group": "P-3c1", "share_of_atoms": 0.571, "formation_energy_eV_per_atom": -4.508, "structure_is_from": "the Materials Project"}, {"formula": "CsLaF4", "space_group": "Pnma", "share_of_atoms": 0.429, "formation_energy_eV_per_atom": -3.988, "structure_is_by_analogy": true}], "energy_above_that_mixture_meV_per_atom": 12}, "notes_on_the_results": {"notes": ["Through its 8 F, La shares edges with 4 La, and corners with 4 La. That count leaves out Cs.", "The relaxed crystal is itself among the listed phases, one from Alexandria.", "No moments survive from a start with parallel spins.", "The band gap is indirect, from X to Γ. The least direct gap lies at Γ."]}, "run_times": {"relaxation_and_ground_state": ["The learned potential PET-MAD, first guess at the structure, which DFT may not use (28 atoms): 12 s on 4 vCPUs (Intel Xeon).", "r²SCAN single point, 2 runs (28 atoms): 33 s (3×3×3 k-mesh, spin-polarised) and 39 s (5×5×5 k-mesh) on 4 vCPUs (Intel Xeon).", "r²SCAN relaxation (28 atoms, 3×3×3 k-mesh, 5 steps): 38 s on 4 vCPUs (Intel Xeon).", "r²SCAN single point with band energies (28 atoms, 3×3×3 k-mesh, bands at 22 k-points): 13 s on 16 vCPUs (Intel Xeon).", "r²SCAN single point with band energies (28 atoms, 3×3×3 k-mesh, bands at 11 k-points): 35 s on 4 vCPUs (Intel Xeon).", "Together these used 14 vCPU-minutes."]}}